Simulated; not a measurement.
{"material": "amorphous SiO₂/largely crystalline HfO₂ with an oxide layer of 75% Gd and 25% Dy", "family": "dipole layers between amorphous silica and largely crystalline hafnia", "design": {"dopant": "Dy", "codopant": "Gd", "share": 75}, "added_cations_1e14_per_cm2": {"Dy": 1.81, "Gd": 5.44}, "method": "Learned potentials made this structure. NEP89 quenched the two films, and PET-MAD relaxed them, and then, with every mass set to 25 u, melted the middle of the stack at 5000 K, held it at 3200 K for 4.5 ps, cooled it to 1400 K in 9 ps and then to 100 K, and relaxed it. r²SCAN in VASP at 420 eV (PAW, Γ point, dipole correction) then relaxed it for up to 12 steps, towards 0.12 eV/Å. Atoms tagged 0 stayed where the potentials put them, and those tagged 2 moved as one body. A threshold shift is the vacuum step of a blank, which is the same stack with a layer of HfO₂, less this stack's. The learned potential is poor for open 4f shells, so it melted Y in place of Dy, and only the DFT relaxation tells the two apart. There Dy is trivalent, with its 4f electrons held in the core, so their levels are left out of the gap. The learned potential is poor for open 4f shells, so it melted Y in place of Gd, and only the DFT relaxation tells the two apart. There Gd is trivalent, with its 4f electrons held in the core, so their levels are left out of the gap. Our DFT code has no PAW file of Eu, Gd or Yb with 4f in the core, so VASP calculated these cells. The undoped ones are our DFT code's.", "check_against_measurements": "This method missed its check: for six elements, differences between mean shifts were 0.32 V off, where 0.25 was allowed and predicting no change gives 0.44. That supports a large change's direction, and not its size. The other quantities are unchecked. Measured with Dy alone, in other stacks: about −0.25 V from a 1 nm cap, of which an unknown share reached the interface (Van Elshocht et al., Journal of Vacuum Science and Technology B 27, 209, 2009). Measured with Gd alone, in other stacks: about −0.35 V from a cap of unknown dose, though +0.11 V without the gate's silicon overlayer (Caraveo-Frescas et al., Applied Physics Letters, 2012).", "limits": "There is no silicon channel, gate metal or fixed charge, and the layer was put at the interface by hand. The potentials have no explicit long-range electrostatics. PET-MAD's energies favour large dipoles more than r²SCAN's do, so it probably exaggerates differences between layers. The slab's free faces can set its gap. The melt's height is fixed by an assumed volume for each oxide, which the added thickness mostly repeats.", "note": "This is one small glass. Its step scatters from glass to glass by 0.6 to 1.2 V, depending on the layer, so only the mean of many is a prediction. A state's shares are of its weight inside VASP's PAW spheres, and another division would give other shares.", "caution": "Some of these results are doubtful; see the notes after them.", "zero_of_the_shifts": "The blank only adds HfO₂ to HfO₂, which should shift nothing, yet its vacuum step lies 0.26 ± 0.05 V from that of the stack with no layer, for an unknown cause. So the zero of these shifts is unsure by about that much, and those from the blank were mostly more negative than the measured ones.", "threshold_shift_of_all_cells_V": {"mean": -0.475, "standard_error": 0.069, "cells": 128, "mean_from_the_stack_with_no_layer": -0.21}, "r2SCAN": {"vacuum_step_hafnia_less_silica_eV": -1.109, "slab_gap_eV": 3.885, "highest_filled_state_shares": {"O": 0.88, "Si": 0.0, "Hf": 0.04, "Gd": 0.07, "Dy": 0.0}, "lowest_empty_state_shares": {"O": 0.14, "Si": 0.0, "Hf": 0.86, "Gd": 0.0, "Dy": 0.0}, "threshold_shift_V": -0.186, "largest_force_left_eV_per_angstrom": 0.869, "dopants": {"Dy": {"effective_coordination_number": 4.2, "oxygen_bond_angstrom": 2.2, "share_of_its_oxygens_on_Si": 0.33, "share_of_its_oxygens_on_Hf": 0.56}, "Gd": {"effective_coordination_number": 5.52, "oxygen_bond_angstrom": 2.295, "share_of_its_oxygens_on_Si": 0.28, "share_of_its_oxygens_on_Hf": 0.66}}, "Si_O_Si_bridges": 43, "oxygens_on_one_Si": 10, "O_O_bonds": 0}, "structure_from_the_learned_potentials": {"cell_angstrom": [10.5, 10.5, 29.0], "elements": "O O Si O O O O Si O O O Si O O O Si O Si Si O O O O O O O Si O Si Si O O O Si O O Si O Si O Si O O O O Si O O Si O Si O O O O Si O O Si O O Si Si O O Si Si O Si Si O O O O Hf O O O O O O O O O Hf Hf O Hf Hf O O Hf O Hf O O O Hf O Hf Hf O O O O O O Hf Hf O O O Hf Hf O O Hf O Hf O O Hf O O O Hf O O O O Hf Hf O Hf O O O Hf O O O O Hf Hf O O O Gd Gd O Gd Gd Gd Dy Gd O O O O O Dy O O O", "tags": "10001001100001100100101100100110101011111001100111110011100001001111001122121112221222121112211211212121222122111212121122221221111222112111212111111111111111111111", "positions_angstrom": [[6.266, 8.661, 9.792], [10.329, 9.98, 5.357], [3.38, 1.358, 6.06], [6.757, 5.049, 8.254], [0.613, 9.25, 9.926], [6.169, 8.656, 5.557], [4.841, 9.188, 7.739], [3.634, 8.56, 11.69], [8.187, 6.036, 12.353], [3.032, 5.545, 5.132], [8.821, 7.913, 5.433], [7.364, 7.682, 6.1], [7.902, 3.769, 6.285], [8.305, 7.133, 10.013], [2.536, 2.513, 9.951], [0.332, 0.782, 6.175], [10.494, 8.426, 7.465], [3.849, 2.194, 9.143], [10.331, 9.633, 8.554], [9.469, 2.91, 8.281], [8.478, 7.802, 14.212], [4.723, 3.605, 8.881], [4.771, 6.52, 8.901], [4.739, 1.149, 10.048], [10.488, 4.592, 6.577], [1.016, 7.548, 5.166], [9.065, 3.098, 9.849], [3.54, 8.05, 5.794], [9.413, 3.357, 6.72], [6.036, 2.998, 14.73], [7.716, 2.544, 10.604], [0.295, 0.471, 7.779], [10.281, 2.368, 10.686], [10.304, 8.426, 5.835], [4.41, 7.353, 12.36], [1.853, 0.997, 5.74], [0.609, 9.061, 11.553], [10.104, 7.911, 12.13], [4.826, 0.898, 11.668], [6.422, 0.857, 12.049], [10.379, 1.612, 12.177], [9.912, 2.078, 5.853], [6.963, 6.157, 5.797], [8.99, 4.672, 10.246], [1.005, 4.819, 9.097], [3.625, 4.202, 5.898], [1.872, 6.428, 7.297], [2.055, 8.58, 12.059], [7.732, 8.381, 9.172], [3.675, 8.568, 10.054], [5.467, 5.05, 9.2], [0.939, 2.562, 12.922], [3.558, 1.579, 7.667], [3.666, 2.724, 5.208], [6.297, 5.265, 10.687], [4.873, 8.2, 9.063], [4.268, 9.964, 12.215], [4.324, 0.111, 5.593], [2.386, 6.914, 5.814], [5.187, 4.408, 6.266], [7.48, 7.823, 7.7], [9.345, 6.918, 13.203], [4.714, 9.126, 6.138], [2.556, 3.998, 7.122], [6.85, 3.525, 16.027], [7.439, 2.082, 12.175], [7.938, 5.775, 10.78], [4.079, 2.016, 12.504], [6.7, 4.818, 6.643], [1.29, 4.928, 7.533], [6.8, 3.214, 13.22], [8.75, 9.64, 9.064], [6.419, 5.821, 23.804], [1.168, 8.575, 22.043], [7.271, 7.454, 15.714], [1.16, 5.847, 21.852], [9.848, 4.674, 20.212], [9.982, 9.761, 16.208], [2.281, 5.021, 15.786], [4.672, 8.577, 22.031], [4.671, 0.602, 21.846], [6.419, 0.571, 23.799], [6.403, 7.228, 20.081], [2.916, 5.822, 23.798], [9.921, 9.695, 22.341], [8.167, 1.858, 23.436], [2.918, 5.038, 20.07], [8.167, 7.107, 23.433], [1.151, 0.809, 19.738], [0.918, 4.79, 18.189], [7.374, 7.008, 17.687], [4.668, 1.86, 23.43], [4.667, 3.325, 22.041], [4.5, 0.834, 19.737], [6.386, 4.594, 20.059], [9.918, 8.26, 23.868], [4.308, 7.418, 18.459], [8.386, 0.56, 19.734], [6.416, 8.262, 23.855], [4.84, 5.935, 19.731], [4.668, 7.112, 23.425], [8.349, 9.582, 18.388], [6.416, 3.012, 23.865], [4.76, 4.884, 17.892], [1.164, 3.322, 22.04], [9.916, 5.818, 23.804], [8.174, 8.572, 22.043], [0.3, 5.266, 15.895], [9.914, 4.442, 22.333], [9.915, 3.01, 23.861], [9.687, 7.206, 19.558], [3.216, 8.45, 16.217], [8.048, 6.101, 19.603], [2.915, 4.443, 22.333], [10.069, 9.944, 20.236], [2.922, 8.261, 23.854], [2.889, 8.865, 18.138], [9.922, 0.569, 23.812], [9.833, 3.366, 18.474], [9.952, 1.943, 19.966], [2.916, 3.011, 23.86], [2.921, 9.694, 22.33], [8.174, 0.596, 21.855], [4.67, 5.847, 21.848], [10.284, 5.849, 14.001], [1.167, 1.858, 23.432], [2.923, 0.57, 23.797], [5.007, 2.351, 18.549], [4.462, 10.251, 17.978], [6.385, 10.374, 20.114], [6.557, 3.535, 17.967], [6.418, 4.443, 22.335], [8.165, 3.318, 22.041], [1.165, 7.109, 23.432], [8.263, 4.661, 18.185], [7.957, 2.095, 18.436], [8.166, 5.846, 21.852], [0.882, 6.049, 19.739], [6.207, 9.008, 16.16], [2.846, 2.0, 19.982], [1.164, 0.6, 21.852], [2.942, 9.883, 20.132], [6.425, 9.694, 22.33], [10.092, 8.609, 17.773], [1.474, 7.536, 18.555], [5.596, 1.485, 14.963], [0.288, 0.052, 12.14], [2.898, 3.504, 18.364], [5.081, 5.425, 12.83], [4.758, 4.021, 14.611], [4.429, 10.349, 15.582], [2.918, 2.964, 13.951], [0.598, 1.067, 16.204], [1.581, 4.003, 10.976], [6.287, 8.791, 18.426], [5.766, 6.46, 14.94], [10.116, 3.404, 16.34], [1.089, 2.15, 18.09], [2.609, 1.224, 15.462], [8.88, 1.678, 12.807], [4.023, 6.298, 16.231], [1.217, 10.096, 18.04], [3.125, 4.648, 12.392], [9.99, 6.902, 16.676]]}, "structure_after_r2SCAN": {"cell_angstrom": [10.5, 10.5, 29.0], "elements": "O O Si O O O O Si O O O Si O O O Si O Si Si O O O O O O O Si O Si Si O O O Si O O Si O Si O Si O O O O Si O O Si O Si O O O O Si O O Si O O Si Si O O Si Si O Si Si O O O O Hf O O O O O O O O O Hf Hf O Hf Hf O O Hf O Hf O O O Hf O Hf Hf O O O O O O Hf Hf O O O Hf Hf O O Hf O Hf O O Hf O O O Hf O O O O Hf Hf O Hf O O O Hf O O O O Hf Hf O O O Gd Gd O Gd Gd Gd Dy Gd O O O O O Dy O O O", "tags": "10001001100001100100101100100110101011111001100111110011100001001111001122121112221222121112211211212121222122111212121122221221111222112111212111111111111111111111", "positions_angstrom": [[6.283, 8.639, 9.806], [10.329, 9.98, 5.357], [3.38, 1.358, 6.06], [6.757, 5.049, 8.254], [0.74, 9.378, 9.853], [6.169, 8.656, 5.557], [4.841, 9.188, 7.739], [3.587, 8.589, 11.757], [8.139, 6.118, 12.255], [3.032, 5.545, 5.132], [8.821, 7.913, 5.433], [7.364, 7.682, 6.1], [7.902, 3.769, 6.285], [8.34, 7.076, 9.898], [2.438, 2.602, 9.879], [0.332, 0.782, 6.175], [10.494, 8.426, 7.465], [3.775, 2.248, 9.128], [10.331, 9.633, 8.554], [9.469, 2.91, 8.281], [8.491, 8.094, 13.824], [4.723, 3.605, 8.881], [4.753, 6.532, 8.884], [4.584, 1.213, 10.111], [10.488, 4.592, 6.577], [1.016, 7.548, 5.166], [9.081, 3.075, 9.833], [3.54, 8.05, 5.794], [9.413, 3.357, 6.72], [6.161, 3.166, 14.564], [7.712, 2.473, 10.482], [0.295, 0.471, 7.779], [10.296, 2.414, 10.721], [10.304, 8.426, 5.835], [4.234, 7.396, 12.563], [1.853, 0.997, 5.74], [0.615, 9.174, 11.456], [10.061, 8.001, 11.782], [4.732, 0.941, 11.705], [6.333, 0.936, 12.014], [10.33, 1.663, 12.21], [9.912, 2.078, 5.853], [6.963, 6.157, 5.797], [8.996, 4.632, 10.27], [0.951, 4.876, 9.078], [3.625, 4.202, 5.898], [1.872, 6.428, 7.297], [2.015, 8.718, 12.084], [7.746, 8.371, 9.165], [3.714, 8.547, 10.128], [5.444, 5.058, 9.174], [0.808, 2.595, 13.082], [3.558, 1.579, 7.667], [3.666, 2.724, 5.208], [6.316, 5.28, 10.619], [4.875, 8.208, 9.076], [4.302, 9.963, 12.269], [4.324, 0.111, 5.593], [2.386, 6.914, 5.814], [5.187, 4.408, 6.266], [7.48, 7.823, 7.7], [9.337, 7.096, 12.924], [4.714, 9.126, 6.138], [2.556, 3.998, 7.122], [6.991, 3.946, 15.676], [7.404, 2.115, 12.07], [7.945, 5.762, 10.699], [3.961, 1.889, 12.718], [6.7, 4.818, 6.643], [1.29, 4.928, 7.533], [6.802, 3.345, 12.986], [8.772, 9.627, 9.106], [6.346, 6.465, 23.284], [1.096, 9.219, 21.523], [7.267, 7.797, 15.309], [1.088, 6.491, 21.332], [9.794, 5.28, 19.719], [9.955, 10.198, 15.659], [2.38, 5.391, 15.449], [4.6, 9.221, 21.511], [4.598, 1.246, 21.326], [6.346, 1.215, 23.279], [6.335, 7.822, 19.53], [2.844, 6.466, 23.277], [9.849, 10.339, 21.82], [8.094, 2.502, 22.916], [2.856, 5.638, 19.546], [8.095, 7.751, 22.913], [1.07, 1.38, 19.231], [0.843, 5.347, 17.712], [7.548, 7.677, 17.26], [4.596, 2.504, 22.91], [4.595, 3.969, 21.521], [4.427, 1.405, 19.226], [6.33, 5.217, 19.591], [9.846, 8.904, 23.348], [4.204, 8.016, 17.939], [8.318, 1.162, 19.247], [6.344, 8.906, 23.335], [4.77, 6.552, 19.222], [4.596, 7.756, 22.905], [8.319, 10.261, 17.837], [6.344, 3.656, 23.344], [4.775, 5.514, 17.412], [1.092, 3.966, 21.52], [9.843, 6.462, 23.284], [8.102, 9.216, 21.523], [0.363, 5.728, 15.577], [9.841, 5.086, 21.813], [9.842, 3.654, 23.341], [9.658, 7.795, 19.08], [3.035, 8.999, 15.711], [8.015, 6.709, 19.134], [2.842, 5.087, 21.813], [9.981, 10.545, 19.758], [2.849, 8.905, 23.334], [2.8, 9.488, 17.617], [9.849, 1.213, 23.292], [9.743, 3.921, 18.043], [9.891, 2.528, 19.52], [2.843, 3.655, 23.34], [2.849, 10.338, 21.809], [8.101, 1.24, 21.335], [4.597, 6.491, 21.328], [10.38, 6.098, 13.649], [1.094, 2.502, 22.912], [2.85, 1.214, 23.277], [5.0, 2.958, 18.137], [4.386, 10.806, 17.51], [6.323, 10.979, 19.616], [6.502, 4.162, 17.56], [6.346, 5.087, 21.815], [8.092, 3.962, 21.52], [1.093, 7.753, 22.912], [8.207, 5.27, 17.723], [7.886, 2.741, 18.064], [8.093, 6.49, 21.331], [0.84, 6.638, 19.237], [5.927, 9.16, 15.608], [2.762, 2.562, 19.427], [1.091, 1.244, 21.331], [2.843, 10.482, 19.634], [6.352, 10.338, 21.81], [10.016, 9.132, 17.272], [1.441, 8.101, 18.066], [5.864, 1.675, 14.919], [0.254, 0.124, 12.088], [2.868, 4.045, 17.783], [5.253, 5.519, 12.705], [4.825, 4.099, 14.397], [4.323, 10.75, 14.863], [2.839, 3.411, 13.89], [0.492, 1.562, 15.664], [1.538, 4.117, 10.91], [6.242, 9.401, 17.889], [5.89, 6.59, 14.694], [10.049, 3.937, 15.914], [0.946, 2.693, 17.611], [2.656, 1.727, 15.343], [8.804, 1.692, 12.753], [4.024, 6.975, 15.765], [1.078, 10.632, 17.564], [3.232, 4.715, 12.111], [10.036, 7.386, 16.196]]}, "notes_on_the_results": {"known_limit": "Where our DFT code holds a lanthanide's 4f shell in the core, it uses pslibrary's PAW files with an added f projector. That projector was set by agreement with VASP, so a repeat in VASP isn't wholly independent. "}, "run_times": ["melt and quench of 2 cells with the learned potential PET-MAD, 64 runs (164 atoms): 1,963 to 4,196 s each on 4 vCPUs (AMD EPYC, Intel Xeon).", "r²SCAN relaxation in VASP, 128 runs (164 atoms): 984 to 3,728 s each on 16 vCPUs (AMD EPYC, Intel Xeon).", "HSE06 single point in VASP, 4 runs (164 atoms): 1,331 to 1,927 s each on 16 vCPUs (AMD EPYC, Intel Xeon)."]}